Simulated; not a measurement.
{"formula": "CsTmCdTe3", "space_group": "Cmcm", "property": "relaxed structure and ground state", "method": {"name": "PBE", "program": "VASP 6.6.1", "in_general": "The crystal is relaxed with density functional theory in VASP, a plane-wave PAW code, using PBE, a GGA functional, with spin. DFT starts from a learned potential's guess (PET-MAD or PET-OMat) where that lies near the starting structure, and from the starting structure too where the guess goes far. A few collinear magnetic orders are tried wherever a moment survives, and the relaxation keeps the starting symmetry unless such an order lowers it. All this is at 0 K, for perfectly ordered crystals, without zero-point energy, spin–orbit coupling, a Hubbard U or long-range dispersion forces. VASP gives the energies, forces and stresses, and our own optimiser moves the atoms and the cell, with the stress corrected for the finite cutoff.", "caveats": ["Tm's empty 4f level may really lie below the conduction band, and narrow the gap.", "Holding 4f in the core can leave false steps in formation energy against La and Lu, which keep it in the valence. We haven't measured them in PBE. A frozen 4f shell overstates the lanthanides' contraction. In our r²SCAN tests against measured cells, insulators' volumes were typically 2% too large with Pr or Nd and 1 to 2% too small with Dy to Tm, against 0.5% too large with Y, La or Lu.", "Spin–orbit coupling, which is left out, may narrow this gap. In our tests on 257 tellurides, pooled over methods from PBE and r²SCAN to hybrids and G₀W₀, it took 0.2 eV off the gap in the median, and up to 0.6.", "Our PAW files hold the 4f electrons of Tm in the core, as those of a trivalent ion, so its 4f moments and levels are left out unless a method treats that shell by name."]}, "notes": ["Tm is calculated as trivalent, with its 4f electrons held in the core, so their moment and levels are left out.", "Holding 4f in the core can leave false steps in formation energy against La and Lu, which keep it in the valence. We haven't measured them in PBE. A frozen 4f shell overstates the lanthanides' contraction. In our r²SCAN tests against measured cells, insulators' volumes were typically 2% too large with Pr or Nd and 1 to 2% too small with Dy to Tm, against 0.5% too large with Y, La or Lu. Tm's empty 4f level may really lie below the conduction band, and narrow the gap."], "values": {"volume_Å3_per_atom": 38.58, "density_g_per_cm3": 5.72, "formation_energy_eV_per_atom": -1.074, "band_gap_eV": 1.55, "least_direct_gap_eV": 1.55, "magnetic_order_without_4f_moments": "none"}, "structure": {"cell": {"a": 4.512, "b": 17.374, "c": 11.81}, "sites": [["Cs", "4c", 0, 0.2486, 0.25], ["Tm", "4a", 0, 0, 0], ["Cd", "4c", 0, 0.5375, 0.25], ["Te", "4c", 0, 0.9352, 0.25], ["Te", "8f", 0, 0.3813, 0.5444]], "relaxed_in": "PBE", "starting_structure": "a measured one from the Crystallography Open Database", "before_relaxation": {"space_group": "Cmcm", "cell": {"a": 4.457, "b": 16.824, "c": 11.696}, "sites": [["Cs", "4c", 0, 0.2519, 0.25], ["Tm", "4a", 0, 0, 0], ["Cd", "4c", 0, 0.5409, 0.25], ["Te", "4c", 0, 0.9363, 0.25], ["Te", "8f", 0, 0.3774, 0.5439]]}}, "measured": ["Measured at an unlisted temperature: a = 4.457 Å, b = 16.824 Å and c = 11.696 Å (Liu et al., Inorganic Chemistry, 2008; COD 4304180). The relaxed volume is 5.6% larger. In the measured cell, the relaxed fractional coordinates put every atom within 0.07 Å of its measured place."], "notes_on_the_results": {"notes": ["Relaxed CsTmCdTe₃: space group Cmcm, 12 atoms in the primitive cell, 38.58 Å³ per atom, 5.72 g/cm³", "Neighbours: Cs has 8 Te (2 at 3.95, 4 at 4.01 and 2 at 4.17 Å). Tm has 6 Te (4 at 3.10 and 2 at 3.16 Å) [TmTe₆ octahedron, angles 85 to 95°]. Cd has 4 Te (2 at 2.81 and 2 at 2.87 Å) [CdTe₄ tetrahedron, angles 104 to 120°]. Te1 has 2 Cd at 2.87 Å (104° apart), 2 Tm at 3.16 Å and 2 Cs at 3.95 Å. Te2 has 1 Cd at 2.81 Å, 2 Tm at 3.10 Å and 3 Cs (2 at 4.01 and 1 at 4.17 Å). The shortest Tm–Cd distance is 3.77 Å.", "Formation energy: −1.074 eV per atom, from bcc Cs (space group Im-3m), hcp Tm (space group P6_3/mmc), hcp Cd (space group P6_3/mmc) and trigonal Te (space group P3_121).", "Magnetism: no moments survive from a start with parallel spins. Tm's 4f moment is left out, since its 4f electrons are held in the core.", "Band gap (PBE): 1.55 eV, direct, at Γ. Spin–orbit coupling, which is left out, may narrow this gap. In our tests on 257 tellurides, pooled over methods from PBE and r²SCAN to hybrids and G₀W₀, it took 0.2 eV off the gap in the median, and up to 0.6."]}, "run_times": {"this_calculation": ["VASP, PBE single point (12 atoms, 12 k-points, spin-polarised, light settings): 76 s on 16 vCPUs (AMD EPYC).", "The learned potential PET-OMat, finite-difference Hessian to precondition DFT's relaxation, 2 runs (12 atoms): 8 to 13 s each on 4 vCPUs (AMD EPYC).", "VASP, PBE relaxation, 2 runs (12 atoms): 2.5 min (12 k-points, 4 steps) and 3.8 min (81 k-points, 3 steps) on 16 vCPUs (AMD EPYC).", "VASP, PBE single point with band energies (12 atoms, 24 k-points, bands at 52 k-points): 2.6 min on 16 vCPUs (AMD EPYC).", "Together these used 2.7 vCPU-hours."]}}